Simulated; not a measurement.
{"material": "amorphous Ge₁₀As₅Se₄₅Te₄₀", "nominal_atomic_percent": {"As": 5.0, "Ge": 10.0, "Se": 45.0, "Te": 40.0}, "how_its_cells_were_made": "A learned potential (a NEP) cooled 6 melts of about 100 atoms (starting temperature 1200 K) at 0.7 K/ps, under 0.3 GPa, and another, PET-MAD, annealed them. VASP, in r²SCAN+rVV10 without spin, then relaxed each glass's atoms and volume at 0 K. The melts were cooled under a load, which was chosen to bring six trial glasses near their measured densities. So fast a quench leaves more disorder than a real glass has, and the composition may really crystallise or unmix.", "cell": "Number 5 of 6. One cell's values scatter about the glass's.", "atoms_in_the_cell": {"As": 4, "Ge": 10, "Se": 45, "Te": 40}, "structure": {"method": "A learned potential's quench, last relaxed in r²SCAN+rVV10 by our DFT code.", "cubic_cell_side_angstrom": 14.752, "positions_angstrom": {"As": [[3.66, 13.65, 11.39], [9.05, 14.26, 5.21], [7.35, 9.6, 13.34], [13.3, 1.15, 2.68]], "Ge": [[6.38, 0.26, 3.36], [11.1, 0.77, 8.35], [11.76, 4.59, 2.51], [5.84, 11.36, 9.71], [6.5, 3.78, 14.13], [6.87, 6.69, 12.17], [5.68, 3.48, 2.33], [5.16, 2.29, 8.44], [11.7, 3.63, 6.15], [9.07, 1.14, 13.59]], "Se": [[1.08, 14.2, 8.8], [0.43, 11.99, 9.95], [2.23, 12.54, 5.0], [3.93, 1.21, 6.64], [12.98, 9.71, 12.01], [13.69, 6.75, 9.75], [6.74, 10.67, 3.93], [0.21, 3.56, 4.81], [10.54, 3.3, 4.08], [0.83, 0.57, 3.11], [5.4, 8.56, 12.27], [12.02, 13.37, 8.51], [12.78, 1.65, 6.88], [6.88, 2.44, 4.09], [6.09, 9.13, 8.92], [6.7, 13.79, 5.38], [11.74, 6.93, 2.75], [4.95, 11.68, 11.93], [8.25, 7.35, 14.03], [13.06, 8.79, 6.4], [8.97, 0.86, 7.28], [10.84, 3.96, 0.44], [8.01, 14.06, 1.87], [5.21, 5.01, 12.54], [1.28, 10.42, 14.01], [10.43, 6.27, 11.32], [7.04, 5.11, 1.28], [11.27, 1.2, 12.61], [9.28, 1.2, 1.25], [8.17, 3.14, 12.61], [4.07, 0.27, 2.89], [5.21, 2.1, 0.43], [9.78, 12.01, 5.61], [4.41, 12.66, 8.34], [13.05, 0.41, 0.42], [12.06, 12.63, 5.41], [8.37, 6.73, 10.28], [3.0, 7.05, 10.07], [4.28, 7.36, 5.58], [3.6, 4.32, 3.16], [10.01, 4.24, 7.73], [10.68, 6.54, 7.79], [10.19, 7.21, 5.62], [6.65, 0.83, 9.61], [6.47, 10.36, 0.6]], "Te": [[4.02, 6.8, 2.95], [1.1, 6.17, 8.56], [0.54, 14.39, 5.51], [12.55, 10.5, 1.66], [2.44, 6.52, 14.55], [0.91, 10.63, 3.88], [13.02, 9.14, 8.95], [14.3, 3.71, 2.23], [6.47, 4.33, 7.49], [0.22, 0.76, 10.98], [2.63, 10.78, 7.91], [3.91, 5.2, 6.72], [2.51, 14.02, 13.77], [10.79, 8.37, 12.81], [8.26, 12.26, 9.33], [1.71, 1.96, 7.66], [13.58, 5.4, 5.9], [4.23, 10.23, 3.5], [0.81, 8.69, 5.87], [0.26, 8.28, 12.93], [8.06, 10.07, 7.51], [9.9, 10.48, 0.9], [2.13, 9.47, 10.3], [13.87, 13.11, 11.89], [13.18, 4.41, 13.97], [5.43, 0.81, 11.86], [3.56, 9.93, 0.43], [7.6, 7.29, 5.69], [13.09, 7.47, 0.48], [0.02, 1.98, 13.95], [3.76, 12.97, 1.26], [7.76, 13.73, 12.91], [10.84, 2.43, 10.39], [3.15, 3.14, 9.86], [11.13, 12.49, 10.81], [12.31, 13.01, 2.91], [1.28, 4.66, 12.83], [0.74, 7.07, 1.95], [10.28, 12.52, 13.74], [7.64, 8.43, 3.15]]}}, "density": {"method": "The volume that VASP's r²SCAN+rVV10 gave after the learned potential's quench.", "known_error": "It was about 4% under the measured density in 32 chalcogenide glasses and films.", "g_per_cm3": 5.01}, "thermal_conductivity": {"method": "Calculated by the harmonic theory of Allen and Feldman, in r²SCAN+rVV10 without spin, by our plane-wave PAW DFT code. That relaxed the cell's atoms again at its volume, to 0.003 eV/Å, and found its force constants by perturbation theory, at 300 eV and Γ. They were interpolated to 4×4×4 wavevectors, with the long-ranged forces of the Born charges. A mode's diffusivity sums its couplings to the others by the heat flux, and we gave that sum's delta function a Gaussian's standard deviation of 0.32 meV, which is four spacings of the lower half of the modes. The modes have Bose–Einstein statistics, and the structure is frozen at every temperature. Anharmonicity, the long free paths of sound waves, any electrons' heat and a film's interfaces are left out.", "known_error": "It usually reads low, and it failed its check on changes. For about 35 chalcogenide glasses and films at room temperature, it gave a median of about 0.75 of the measured value, and 0.6 to 1.15 for eight in ten. Most bulk selenides read about 0.7, as did Ge₂Sb₂Te₅, the best-measured film, while one laboratory's films and two Te-rich glasses mostly read high. It followed the changes among bulk Ge–Ga–Se glasses, but among like tellurides it did worse than assuming none. Other temperatures are unchecked, and many such glasses soften or crystallise below 600 K.", "at_300_k_w_per_m_k": 0.134, "along_x_y_and_z_at_300_k_w_per_m_k": [0.122, 0.134, 0.146], "by_temperature_w_per_m_k": {"100 K": 0.126, "150 K": 0.131, "200 K": 0.133, "250 K": 0.133, "300 K": 0.134, "400 K": 0.135, "500 K": 0.135, "600 K": 0.135}}, "dielectric_response": {"method": "Perturbation theory in r²SCAN+rVV10 by our DFT code, on one shifted k-point, with the ions' part from the harmonic modes at Γ. One soft mode can dominate that part in a cell.", "known_error": "These weren't checked against measurements, and defect levels in a quenched cell's gap can inflate them. In 99 chalcogenide cells the electronic constant was a median 6% above that of a method in VASP, and the static one 9%. In this cell, the program warned that the k-points may be too few for this response.", "electronic_dielectric_constant": 14.5, "static_dielectric_constant": 26.7, "mean_born_charges_e": {"As": 1.72, "Ge": 2.6, "Se": -1.12, "Te": 0.44}}, "run_times": ["r²SCAN+rVV10 relaxation, perturbation theory with a field and Allen–Feldman sums in our DFT code (99 atoms): 1,240 s on 16 vCPUs (AMD EPYC)."]}